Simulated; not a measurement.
{"formula": "SrRhAsF", "space_group": "P4/nmm", "property": "band gap", "method": {"name": "HSE06, without phonons or spin–orbit coupling", "program": "dft", "known_error": "In our tests HSE06 left no gap in two magnets that are measured to have one of about 1 eV or more."}, "notes": ["The calculation keeps the crystal's symmetry, so it could miss a gap that needs orbitals or charges to order, or atoms to pair.", "Spin–orbit coupling, which is left out, can open a gap in a partly filled 4d or 5d shell.", "An atomic sphere holds only a third to three quarters of a 4d or 5d ion's spin."], "caution": "The crystal's structure or ground state is in some doubt; see the notes after the results.", "values": {"band_gap_eV": 0.0, "sizes_of_the_largest_moments_within_atomic_spheres_μB": {"Rh": 0.33}}, "structure": {"origin_choice": 2, "cell": {"a": 4.14, "c": 8.591}, "sites": [["Sr", "2c", 0.25, 0.25, 0.34], ["Rh", "2a", 0.75, 0.25, 0], ["As", "2c", 0.25, 0.25, 0.8482], ["F", "2b", 0.75, 0.25, 0.5]], "relaxed_in": "r²SCAN", "starting_structure": "a calculated one from the Alexandria database"}, "ground_state": {"method": "r²SCAN", "program": "dft", "energy_above_hull_meV_per_atom": 0, "band_gap_eV": 0.0, "magnetic_order": "ferromagnetic", "kind_of_order_is_decided_in_this_method": false}, "notes_on_the_results": {"notes": ["Neither spin has a gap at the Fermi level in HSE06.", "The remaining notes are on the crystal's structure and ground state.", "The magnetic order is undecided, since the lowest states are too close to rank with confidence. DFT often gives a metal weak moments that the real one lacks, so this one's may not be real."]}, "run_times": {"this_property": ["HSE06 single point with band energies, 2 runs (8 atoms, 128 k-points, bands at 6 k-points, spin-polarised): 3.5 to 4.7 min each on 16 vCPUs (AMD EPYC).", "PBEsol+U single point, 2 runs (8 atoms, 16 k-points, spin-polarised): 5 to 6 s each on 4 vCPUs (AMD EPYC).", "PBEsol+U search for the lowest filling of the orbitals (8 atoms, 16 k-points, spin-polarised, light settings): 5 s on 4 vCPUs (AMD EPYC).", "Together these used 2.2 vCPU-hours."]}}